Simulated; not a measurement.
{"material": "amorphous B₅₉H₄₁ at 1.688 g/cm³", "family": "covalent amorphous films", "design": {"base": "B", "second": "H", "second_percent": 41, "third": null, "third_percent": 0, "fourth": null, "fourth_percent": 0, "packing": 89}, "nominal_atomic_percent": {"B": 59.0, "H": 41.0}, "method": "One cell of this glass, which learned potentials quenched from the melt and DFT then relaxed. One cell's values scatter about the glass's. Springs hindered gas molecules from forming while it was hot, and where there is Si they also hinder any O from bonding to C or H. The density is an input. So fast a quench leaves far more dangling bonds than a real film has, and the composition may really crystallise or unmix. VASP then calculated the cells in r²SCAN+rVV10 at one k-point, without spin. A cell counts as relaxed if no force is over 0.15 eV/Å. A learned potential proposes how the ions follow a strain or a field, and directions in which it slides are pinned. That can leave one cell's modulus a fifth too high. The moduli are Voigt's averages, an upper bound. Neighbours are counted within 0.4 Å of the sum of their covalent radii but not across four-membered rings, and their means are over the atoms other than hydrogen. The mean bond length averages each kind of bond's median, and leaves out bonds to hydrogen. The formation energy is from the elements' crystals and molecules, whose runs had their own cutoff and k-meshes, with no correction. The electrons' responses are plain r²SCAN's. The spectrum is of independent electrons on a finer mesh, with the empty bands raised by HSE06's shift. The index is at 633 nm, from ε∞ in a finite field, with that spectrum's dispersion. A defect's absorption can pull a cell's index below √ε∞.", "check_against_measurements": {"summary": "Against measurements on deposited films, at their measured densities, this method's mean error, and its root-mean-square error in a change, were: Young's modulus 15% high and 31% (9 cases, and 4 with no value); index 31% high and 76% (10 cases, and 7 with no value); dielectric constant κ 4% low and 23% (13 cases, and 1 with no value). Over amorphous materials of all sorts, they were 1% high and 2% for 50 bond lengths, and 1% high and 13% for 53 coordination numbers. The index did no better than predicting no change. No formation energy or thermal conductivity was compared.", "properties": {"Young's modulus": {"bar": "missed, with an error in a change of 31%, against a bar of 22% and 143% for predicting no change", "least_change_taken_as_resolved": "37%"}, "dielectric constant κ": {"bar": "missed, with an error in a change of 23%, against a bar of 15% and 40% for predicting no change", "least_change_taken_as_resolved": "27%"}, "mean bond length": {"bar": "missed, with an error in a change of 2.7% among films, against a bar of 2% and 22% for predicting no change", "least_change_taken_as_resolved": "4%"}, "mean coordination number": {"bar": "missed, with an error in a change of 13% (15% among films), against a bar of 10% and 69% for predicting no change", "least_change_taken_as_resolved": "17%"}}, "failed": {"refractive index": "an error in a change of 76%, against a bar of 3.5% and 18% for predicting no change"}}, "atoms_in_the_cell": {"B": 84, "H": 58}, "density_g_per_cm3": 1.688, "youngs_modulus_gpa": 117.942, "mean_coordination": 6.19, "mean_bond_length_angstrom": 1.771, "formation_energy_ev_per_atom": 0.039, "pressure_gpa": 8.45, "bulk_modulus_gpa": 84.094, "shear_modulus_gpa": 46.572, "hse06_gap_between_levels_at_gamma_ev": 0.753, "failures": ["It gave no response to a field. The electrons didn't reach self-consistency."], "structure_from_the_learned_potential": {"cubic_cell_side_angstrom": 9.833, "positions_angstrom": {"B": [[9.657, 8.665, 3.524], [0.723, 1.151, 0.902], [6.254, 8.919, 0.377], [9.453, 6.266, 0.09], [3.585, 6.089, 2.45], [6.475, 6.56, 4.919], [2.03, 4.163, 0.474], [2.781, 9.259, 3.162], [3.875, 6.827, 4.002], [4.965, 0.024, 1.247], [7.115, 3.958, 4.059], [4.093, 5.63, 6.475], [1.576, 0.259, 6.381], [2.58, 7.998, 4.388], [7.21, 1.558, 1.513], [3.743, 7.311, 1.234], [8.347, 5.319, 8.966], [9.203, 9.796, 0.811], [4.274, 4.012, 7.019], [9.631, 5.492, 1.625], [1.704, 8.425, 9.775], [1.748, 0.583, 2.223], [6.02, 2.065, 8.465], [0.73, 1.492, 3.662], [0.024, 8.216, 0.356], [5.157, 5.285, 7.778], [1.74, 5.105, 8.912], [1.265, 5.702, 0.763], [0.605, 7.823, 4.971], [2.488, 8.561, 1.536], [1.496, 7.955, 2.978], [6.804, 5.412, 7.488], [9.082, 9.028, 5.068], [2.843, 0.074, 5.211], [9.661, 8.464, 1.951], [7.396, 1.054, 8.463], [7.714, 5.568, 4.333], [4.73, 2.366, 9.609], [7.256, 2.227, 9.778], [8.481, 3.527, 9.635], [6.153, 5.322, 3.749], [5.687, 6.471, 6.544], [1.674, 1.419, 5.159], [2.129, 6.793, 1.726], [9.156, 3.846, 1.437], [4.295, 8.494, 3.754], [2.249, 6.427, 3.493], [6.649, 9.796, 1.754], [4.538, 1.17, 8.36], [5.381, 3.904, 4.367], [0.077, 0.294, 2.429], [4.448, 1.742, 1.3], [5.733, 1.296, 2.296], [2.216, 0.198, 0.435], [0.052, 2.895, 8.594], [7.704, 5.864, 6.056], [0.821, 4.206, 7.712], [0.043, 0.745, 5.596], [9.116, 0.514, 3.973], [8.193, 5.121, 0.788], [7.751, 4.215, 6.814], [4.003, 4.308, 5.369], [8.296, 4.243, 5.245], [0.939, 4.202, 1.735], [7.639, 0.322, 0.295], [3.823, 0.768, 0.038], [2.48, 1.085, 3.696], [4.767, 7.343, 2.588], [0.087, 5.659, 8.291], [5.917, 2.634, 1.148], [4.093, 8.79, 2.079], [0.642, 9.723, 9.506], [0.598, 2.873, 0.529], [6.051, 3.742, 7.218], [5.026, 9.405, 8.98], [1.99, 8.472, 5.949], [5.093, 3.046, 5.87], [4.878, 5.815, 4.916], [1.653, 3.305, 8.922], [8.956, 4.137, 7.968], [6.915, 3.142, 5.641], [5.962, 0.499, 7.676], [6.877, 9.286, 8.7], [0.365, 8.896, 6.329]], "H": [[5.933, 3.777, 1.431], [7.282, 5.99, 8.585], [0.344, 0.204, 8.43], [0.192, 6.6, 7.593], [5.941, 5.417, 2.605], [7.038, 9.101, 2.624], [8.947, 7.521, 9.607], [1.414, 3.984, 2.787], [4.793, 1.918, 5.763], [4.301, 3.435, 9.428], [2.973, 4.069, 4.846], [4.101, 7.071, 0.139], [8.695, 3.314, 2.356], [5.928, 7.274, 2.442], [4.897, 5.558, 8.899], [7.378, 3.224, 3.203], [7.982, 8.735, 5.374], [1.216, 4.193, 6.594], [6.431, 3.246, 8.291], [1.912, 0.707, 7.413], [9.756, 1.847, 8.116], [5.098, 9.091, 4.367], [3.561, 2.236, 1.886], [2.282, 7.837, 8.936], [9.407, 3.865, 5.102], [7.192, 1.992, 5.628], [9.203, 1.513, 6.179], [4.385, 8.483, 8.611], [3.939, 0.246, 5.592], [3.127, 6.26, 6.666], [0.332, 6.685, 5.073], [8.026, 0.941, 3.893], [6.391, 7.76, 0.58], [8.485, 6.663, 6.427], [5.609, 7.611, 6.846], [5.579, 1.315, 3.468], [6.573, 7.698, 4.642], [9.687, 8.489, 7.304], [8.28, 1.256, 7.733], [8.515, 6.148, 3.719], [2.533, 7.839, 6.781], [9.539, 6.089, 2.617], [4.882, 3.305, 3.476], [1.896, 2.509, 5.565], [8.1, 1.871, 2.182], [1.634, 5.569, 4.01], [7.137, 5.393, 1.234], [8.732, 7.998, 2.787], [3.468, 3.455, 7.647], [2.6, 5.8, 8.518], [7.428, 8.378, 8.168], [2.397, 2.46, 8.593], [5.941, 0.222, 6.525], [3.858, 4.961, 2.247], [0.397, 2.598, 3.461], [3.319, 1.903, 3.589], [3.126, 4.044, 0.866], [3.717, 1.341, 7.541]]}}, "structure_relaxed_by_dft": {"cubic_cell_side_angstrom": 9.833, "positions_angstrom": {"B": [[9.697, 8.622, 3.497], [0.746, 1.177, 0.9], [6.187, 8.931, 0.437], [9.489, 6.282, 9.784], [3.591, 6.091, 2.463], [6.452, 6.546, 5.029], [2.033, 4.175, 0.495], [2.799, 9.275, 3.237], [3.843, 6.762, 4.056], [5.008, 0.08, 1.456], [7.128, 3.976, 4.082], [3.979, 5.591, 6.506], [1.454, 0.305, 6.327], [2.492, 7.966, 4.43], [7.268, 1.572, 1.567], [3.787, 7.36, 1.304], [8.337, 5.326, 8.824], [9.255, 9.755, 0.748], [4.231, 3.959, 7.062], [9.582, 5.564, 1.515], [1.79, 8.407, 9.774], [2.012, 0.647, 2.097], [6.063, 2.05, 8.466], [0.861, 1.514, 3.179], [0.063, 8.22, 0.285], [5.119, 5.303, 7.789], [1.765, 5.099, 8.906], [1.274, 5.732, 0.742], [0.622, 7.744, 5.08], [2.541, 8.61, 1.582], [1.505, 8.005, 2.942], [6.753, 5.521, 7.42], [9.096, 8.94, 5.024], [2.7, 0.055, 5.102], [9.68, 8.439, 1.912], [7.428, 1.024, 8.506], [7.709, 5.638, 4.344], [4.818, 2.37, 9.662], [7.266, 2.226, 9.802], [8.471, 3.527, 9.577], [6.116, 5.333, 3.81], [5.495, 6.509, 6.567], [1.214, 1.374, 4.924], [2.141, 6.816, 1.729], [9.102, 3.904, 1.386], [4.291, 8.458, 3.885], [2.22, 6.423, 3.487], [6.679, 9.801, 1.817], [4.565, 1.154, 8.394], [5.44, 3.877, 4.481], [9.74, 0.317, 2.356], [4.518, 1.744, 1.373], [5.82, 1.326, 2.418], [2.3, 0.175, 0.44], [0.071, 2.879, 8.582], [7.777, 5.879, 6.042], [0.89, 4.172, 7.689], [9.692, 0.593, 5.769], [9.4, 0.566, 4.038], [8.146, 5.127, 0.648], [7.712, 4.281, 6.813], [3.954, 4.241, 5.408], [8.369, 4.303, 5.279], [0.875, 4.268, 1.72], [7.629, 0.294, 0.334], [3.976, 0.688, 0.099], [2.467, 1.121, 3.678], [4.786, 7.319, 2.696], [0.141, 5.644, 8.181], [5.982, 2.651, 1.237], [4.144, 8.799, 2.219], [0.711, 9.719, 9.476], [0.589, 2.897, 0.52], [6.031, 3.758, 7.238], [5.057, 9.375, 8.884], [1.957, 8.5, 6.004], [5.063, 2.985, 5.921], [4.861, 5.757, 4.985], [1.66, 3.273, 8.958], [9.0, 4.089, 7.896], [6.847, 3.155, 5.665], [6.009, 0.476, 7.667], [6.845, 9.249, 8.747], [0.283, 8.862, 6.402]], "H": [[6.007, 3.793, 1.526], [7.265, 6.061, 8.522], [0.487, 0.208, 8.392], [0.284, 6.516, 7.405], [5.933, 5.334, 2.654], [7.102, 9.091, 2.675], [9.03, 7.546, 9.448], [1.332, 4.107, 2.796], [4.803, 1.85, 5.791], [4.326, 3.414, 9.455], [2.966, 3.963, 4.819], [4.159, 7.174, 0.204], [8.603, 3.499, 2.357], [5.955, 7.215, 2.619], [4.904, 5.545, 8.934], [7.47, 3.123, 3.355], [7.959, 8.624, 5.088], [1.338, 4.121, 6.593], [6.4, 3.275, 8.319], [1.91, 0.892, 7.238], [9.793, 1.835, 8.09], [5.023, 9.038, 4.597], [3.581, 2.279, 1.869], [2.361, 7.814, 8.938], [9.433, 3.844, 5.032], [7.199, 2.026, 5.624], [8.957, 1.363, 6.255], [4.415, 8.464, 8.483], [3.745, 0.363, 5.535], [2.942, 6.125, 6.631], [0.349, 6.61, 5.146], [8.322, 1.038, 3.831], [6.287, 7.764, 0.66], [8.521, 6.688, 6.464], [5.407, 7.653, 6.85], [5.735, 1.385, 3.599], [6.506, 7.686, 4.745], [9.613, 8.438, 7.375], [8.334, 1.19, 7.802], [8.457, 6.248, 3.689], [2.626, 7.989, 6.832], [9.437, 6.203, 2.474], [4.984, 3.241, 3.581], [1.302, 2.509, 5.26], [8.248, 1.878, 2.124], [1.539, 5.598, 3.962], [7.098, 5.466, 1.081], [8.767, 7.988, 2.757], [3.475, 3.413, 7.746], [2.669, 5.744, 8.515], [7.39, 8.318, 8.234], [2.416, 2.411, 8.69], [6.05, 0.267, 6.499], [3.859, 4.957, 2.283], [0.483, 2.599, 3.005], [3.307, 1.941, 3.742], [3.133, 4.067, 0.888], [3.742, 1.354, 7.578]]}}, "run_times": ["melt and quenches on learned NEPs in LAMMPS, and an anneal on PET-MAD-S 1.6, 6 runs (138 to 142 atoms): 10,803 to 11,289 s each on 4 vCPUs (AMD EPYC).", "r²SCAN+rVV10 relaxation in VASP, 6 runs (138 to 142 atoms): 597 to 2,754 s each on 16 vCPUs (AMD EPYC, Intel Xeon).", "r²SCAN response to a field in VASP, with no result, 2 runs: 2,338 to 2,545 s each on 16 vCPUs (AMD EPYC).", "r²SCAN+rVV10 elastic constants in VASP, 5 runs (138 to 142 atoms): 853 to 1,270 s each on 16 vCPUs (AMD EPYC, Intel Xeon).", "HSE06 levels in VASP, 4 runs (138 to 142 atoms): 64 to 79 s each on 16 vCPUs (AMD EPYC, Intel Xeon).", "r²SCAN optical spectrum in VASP, 4 runs (138 to 142 atoms): 212 to 286 s each on 16 vCPUs (AMD EPYC, Intel Xeon).", "r²SCAN response to a field in VASP, 2 runs (138 to 142 atoms): 652 to 950 s each on 16 vCPUs (AMD EPYC).", "r²SCAN+rVV10 force constants in VASP, with no result: 423 s on 16 vCPUs (AMD EPYC).", "r²SCAN+rVV10 elastic constants in VASP, with no result: 506 s on 16 vCPUs (AMD EPYC).", "r²SCAN+rVV10 force constants in VASP (142 atoms): 1,036 s on 16 vCPUs (AMD EPYC)."]}